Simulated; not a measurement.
{"material": "amorphous SiO₂/largely crystalline HfO₂ with an oxide layer of 50% Dy and 50% La, at 3.6×10¹⁴ cations/cm²", "family": "thinner and thicker dipole layers between amorphous silica and largely crystalline hafnia", "design": {"dopant": "La", "codopant": "Dy", "share": 50, "cations": 4}, "added_cations_1e14_per_cm2": {"Dy": 1.81, "La": 1.81}, "method": "Learned potentials made this structure. NEP89 quenched the two films, and PET-MAD relaxed them, and then, with every mass set to 25 u, melted the middle of the stack at 5000 K, held it at 3200 K for 4.5 ps, cooled it to 1400 K in 9 ps and then to 100 K, and relaxed it. r²SCAN in our DFT code at 500 eV (PAW, Γ point, dipole correction) then relaxed it for up to 12 steps, towards 0.12 eV/Å. Atoms tagged 0 stayed where the potentials put them, and those tagged 2 moved as one body. The undoped stacks' and crystalline oxides' values were calculated beforehand in our DFT code, with the same PAW files. A threshold shift is the vacuum step of a blank, which is the same stack with a layer of HfO₂, less this stack's. The learned potential is poor for open 4f shells, so it melted Y in place of Dy, and only the DFT relaxation tells the two apart. There Dy is trivalent, with its 4f electrons held in the core, so their levels are left out of the gap. The blank's layer has as many cations as this one. What HSE06 adds to the blank is taken from a blank with eight. No cell was tested for whether bonds still join the silica to the hafnia.", "check_against_measurements": "At this dose the method failed its check. With La, Al and Y, mean shifts from the blank were 0.165 V off, where predicting no shift gives 0.166, though the three came out in the measured order. From the stack with no layer, which wasn't the check's zero, they were 0.05 V off. The measured values were interpolated or scaled from other doses, and the other elements and quantities are unchecked at this one. Measured with Dy alone, in other stacks: about −0.25 V from a 1 nm cap, of which an unknown share reached the interface (Van Elshocht et al., Journal of Vacuum Science and Technology B 27, 209, 2009). Measured with La alone, in other stacks: −55 mV for each 10¹⁴/cm² (Suarez-Segovia et al., IEEE Electron Device Letters), and −0.35 V from a cap of unknown dose (Sato et al., VLSI Symposium 2008).", "limits": "There is no silicon channel, gate metal or fixed charge, and the layer was put at the interface by hand. The potentials have no explicit long-range electrostatics. PET-MAD's energies favour large dipoles more than r²SCAN's do, so it probably exaggerates differences between layers. The slab's free faces can set its gap. The melt's height is fixed by an assumed volume for each oxide, which the added thickness mostly repeats.", "note": "This is one small glass. Its step scatters from glass to glass by 0.6 to 1.2 V, depending on the layer, so only the mean of many is a prediction. A state's shares are as our DFT code divides it among the atoms, and another division would give other shares.", "caution": "Some of these results are doubtful; see the notes after them.", "zero_of_the_shifts": "The blank only adds HfO₂ to HfO₂, which should shift nothing, yet its vacuum step lies 0.21 ± 0.05 V from that of the stack with no layer, for an unknown cause. So the zero of these shifts is unsure by about that much, and those from the blank were mostly more negative than the measured ones.", "threshold_shift_of_all_cells_V": {"mean": -0.312, "standard_error": 0.072, "cells": 128, "mean_from_the_stack_with_no_layer": -0.099}, "r2SCAN": {"vacuum_step_hafnia_less_silica_eV": -0.726, "slab_gap_eV": 3.816, "highest_filled_state_shares": {"O": 0.95, "Si": 0.03, "Hf": 0.0, "La": 0.01, "Dy": 0.0}, "lowest_empty_state_shares": {"O": 0.42, "Si": 0.02, "Hf": 0.53, "La": 0.02, "Dy": 0.01}, "threshold_shift_V": -1.749, "largest_force_left_eV_per_angstrom": 0.072, "dopants": {"Dy": {"effective_coordination_number": 5.01, "oxygen_bond_angstrom": 2.219, "share_of_its_oxygens_on_Si": 0.44, "share_of_its_oxygens_on_Hf": 0.67}, "La": {"effective_coordination_number": 5.13, "oxygen_bond_angstrom": 2.419, "share_of_its_oxygens_on_Si": 0.5, "share_of_its_oxygens_on_Hf": 0.67}}, "Si_O_Si_bridges": 41, "oxygens_on_one_Si": 14, "O_O_bonds": 0}, "structure_from_the_learned_potentials": {"cell_angstrom": [10.5, 10.5, 28.0], "elements": "O O O O O O Si Si Si O O O Si O Si Si Si Si O O O O O Si O O O Si O O Si O O O Si O O O Si O O Si O O O O O Si Si O Si O O O O O Si O O Si O Si O Si Si Si O O Si O O O O Hf Hf O Hf Hf O O Hf O O O Hf O O O O O O O Hf O Hf O O O O O Hf Hf O O O Hf Hf Hf O Hf O Hf O O O Hf O Hf O O O O O Hf O O O O O Hf O O Hf O Hf O O O Hf O O Hf Hf O O La O Dy Dy O La O O O", "tags": "1100110000001101000110000111010110110110110000010000101110000101010101111222211212222121212221212122212221121111211212122121111222121111111122121111111111", "positions_angstrom": [[7.817, 8.225, 12.757], [4.239, 6.591, 13.261], [2.245, 6.961, 6.01], [9.739, 0.756, 5.224], [2.118, 1.033, 11.424], [9.661, 2.791, 16.171], [4.377, 3.445, 6.792], [8.325, 4.834, 6.572], [2.793, 5.748, 6.939], [3.972, 4.904, 6.16], [1.731, 2.239, 8.862], [9.006, 8.667, 5.552], [8.172, 1.56, 13.249], [7.46, 1.106, 14.672], [6.05, 4.673, 8.8], [10.388, 3.084, 14.724], [5.438, 9.182, 6.628], [8.047, 7.608, 6.349], [8.058, 1.578, 6.995], [7.265, 2.762, 12.532], [3.513, 7.376, 10.855], [2.16, 9.079, 7.761], [0.265, 2.458, 6.8], [9.608, 6.411, 8.583], [4.755, 3.789, 8.352], [6.821, 3.807, 9.96], [3.89, 9.744, 12.432], [2.08, 0.836, 9.795], [3.973, 8.956, 5.953], [9.677, 2.056, 13.706], [6.451, 1.424, 6.872], [9.885, 6.579, 12.535], [8.406, 0.442, 12.154], [10.213, 9.863, 7.431], [8.966, 5.71, 11.533], [0.524, 6.877, 14.886], [1.187, 9.284, 5.353], [5.54, 6.074, 9.462], [3.223, 6.185, 12.08], [9.506, 5.06, 7.685], [9.281, 6.46, 10.141], [0.429, 5.936, 13.623], [5.422, 9.258, 8.271], [1.712, 4.614, 7.41], [3.032, 2.526, 6.678], [6.487, 8.022, 6.222], [5.645, 2.652, 6.16], [3.928, 6.217, 9.734], [9.346, 2.083, 6.134], [3.34, 6.514, 8.251], [2.411, 8.58, 6.225], [6.914, 4.845, 7.419], [9.195, 4.106, 11.248], [8.411, 7.38, 7.958], [0.922, 10.012, 9.672], [5.895, 10.308, 10.586], [7.277, 5.898, 16.603], [0.404, 7.352, 8.354], [8.251, 6.157, 5.635], [1.647, 2.975, 7.433], [6.047, 0.08, 6.069], [2.534, 0.009, 12.719], [5.942, 1.275, 8.405], [7.548, 3.871, 11.409], [10.173, 9.781, 5.81], [5.175, 0.092, 9.22], [8.738, 3.546, 5.65], [3.565, 0.409, 9.306], [0.667, 8.96, 8.375], [7.381, 5.476, 11.902], [1.219, 9.503, 12.85], [3.502, 5.062, 10.864], [3.207, 5.547, 16.086], [2.059, 4.505, 21.244], [9.056, 4.498, 21.25], [0.308, 0.363, 20.952], [0.313, 7.088, 22.345], [4.396, 5.721, 18.151], [6.707, 1.647, 17.34], [7.31, 5.614, 20.965], [1.474, 6.695, 16.705], [7.31, 0.364, 20.959], [5.562, 5.944, 22.776], [0.292, 3.085, 20.761], [3.809, 1.835, 22.345], [7.851, 6.811, 17.799], [2.058, 0.695, 22.762], [10.434, 0.215, 16.802], [5.556, 3.133, 22.73], [2.071, 9.679, 19.153], [2.068, 8.388, 22.708], [3.826, 8.337, 20.757], [0.304, 1.836, 22.344], [4.76, 8.795, 16.752], [3.817, 7.09, 22.344], [7.881, 6.496, 15.23], [9.063, 8.385, 22.722], [2.602, 8.1, 15.547], [2.063, 5.948, 22.768], [2.051, 3.135, 22.711], [5.563, 9.75, 21.24], [10.381, 3.206, 18.179], [9.059, 0.69, 22.77], [3.812, 0.364, 20.95], [5.567, 8.386, 22.72], [8.434, 0.892, 16.542], [7.784, 8.401, 14.74], [5.562, 4.499, 21.253], [5.701, 9.75, 19.196], [3.94, 8.925, 18.583], [5.507, 4.092, 19.064], [7.309, 3.187, 18.539], [5.554, 0.69, 22.768], [8.872, 9.511, 19.145], [3.886, 0.502, 17.929], [7.307, 1.836, 22.352], [4.158, 2.799, 16.8], [9.058, 9.749, 21.243], [2.892, 7.126, 18.172], [9.066, 5.943, 22.774], [3.817, 3.086, 20.764], [2.921, 4.362, 18.634], [3.814, 5.612, 20.96], [2.438, 3.724, 16.458], [7.43, 4.344, 16.935], [5.41, 7.226, 18.927], [7.594, 9.509, 16.67], [9.05, 3.133, 22.728], [7.305, 3.083, 20.767], [2.061, 9.754, 21.237], [0.308, 8.134, 17.322], [0.309, 5.611, 20.959], [4.413, 7.384, 15.237], [1.718, 2.307, 18.05], [0.213, 9.665, 18.45], [8.969, 1.806, 18.399], [9.017, 4.298, 19.133], [0.741, 4.806, 17.098], [3.664, 2.334, 18.708], [5.768, 8.668, 14.433], [0.307, 8.336, 20.759], [7.315, 7.09, 22.352], [7.162, 8.466, 18.598], [7.316, 8.334, 20.762], [2.657, 0.506, 14.297], [4.969, 0.508, 15.888], [1.475, 2.918, 14.958], [1.04, 9.6, 15.094], [9.639, 9.27, 12.22], [10.24, 4.544, 14.033], [5.648, 8.546, 11.892], [9.479, 9.421, 14.43], [1.797, 5.831, 12.739], [5.612, 6.118, 16.448]]}, "structure_after_r2SCAN": {"cell_angstrom": [10.5, 10.5, 28.0], "elements": "O O O O O O Si Si Si O O O Si O Si Si Si Si O O O O O Si O O O Si O O Si O O O Si O O O Si O O Si O O O O O Si Si O Si O O O O O Si O O Si O Si O Si Si Si O O Si O O O O Hf Hf O Hf Hf O O Hf O O O Hf O O O O O O O Hf O Hf O O O O O Hf Hf O O O Hf Hf Hf O Hf O Hf O O O Hf O Hf O O O O O Hf O O O O O Hf O O Hf O Hf O O O Hf O O Hf Hf O O La O Dy Dy O La O O O", "tags": "1100110000001101000110000111010110110110110000010000101110000101010101111222211212222121212221212122212221121111211212122121111222121111111122121111111111", "positions_angstrom": [[7.965, 8.372, 12.44], [4.367, 6.555, 13.117], [2.245, 6.961, 6.01], [9.739, 0.756, 5.224], [2.185, 1.06, 11.379], [9.913, 2.818, 15.978], [4.377, 3.445, 6.792], [8.325, 4.834, 6.572], [2.793, 5.748, 6.939], [3.972, 4.904, 6.16], [1.731, 2.239, 8.862], [9.006, 8.667, 5.552], [8.347, 1.663, 13.06], [7.664, 1.13, 14.46], [6.05, 4.673, 8.8], [10.556, 3.2, 14.523], [5.438, 9.182, 6.628], [8.047, 7.608, 6.349], [8.058, 1.578, 6.995], [7.337, 2.854, 12.481], [3.498, 7.378, 10.795], [2.16, 9.079, 7.761], [0.265, 2.458, 6.8], [9.608, 6.411, 8.583], [4.755, 3.789, 8.352], [6.858, 3.854, 9.947], [4.007, 9.745, 12.31], [2.103, 0.848, 9.772], [3.973, 8.956, 5.953], [9.835, 2.209, 13.482], [6.451, 1.424, 6.872], [9.955, 6.712, 12.467], [8.616, 0.64, 11.885], [10.213, 9.863, 7.431], [8.977, 5.846, 11.534], [0.598, 7.053, 14.792], [1.187, 9.284, 5.353], [5.545, 6.085, 9.442], [3.257, 6.191, 12.021], [9.506, 5.06, 7.685], [9.262, 6.554, 10.12], [0.471, 6.069, 13.568], [5.422, 9.258, 8.271], [1.712, 4.614, 7.41], [3.032, 2.526, 6.678], [6.487, 8.022, 6.222], [5.645, 2.652, 6.16], [3.933, 6.21, 9.712], [9.346, 2.083, 6.134], [3.34, 6.514, 8.251], [2.411, 8.58, 6.225], [6.914, 4.845, 7.419], [9.234, 4.246, 11.223], [8.411, 7.38, 7.958], [0.914, 10.013, 9.675], [5.943, 10.35, 10.553], [7.488, 5.99, 16.286], [0.404, 7.352, 8.354], [8.251, 6.157, 5.635], [1.647, 2.975, 7.433], [6.047, 0.08, 6.069], [2.65, -0.01, 12.616], [5.942, 1.275, 8.405], [7.602, 3.977, 11.381], [10.173, 9.781, 5.81], [5.177, 0.1, 9.212], [8.738, 3.546, 5.65], [3.566, 0.401, 9.249], [0.667, 8.96, 8.375], [7.391, 5.576, 11.882], [1.369, 9.451, 12.685], [3.513, 5.048, 10.818], [3.419, 5.619, 15.904], [2.297, 4.646, 20.936], [9.294, 4.639, 20.943], [0.546, 0.504, 20.645], [0.551, 7.229, 22.038], [4.601, 5.81, 17.912], [6.922, 1.748, 17.095], [7.549, 5.754, 20.658], [1.684, 6.763, 16.551], [7.549, 0.505, 20.652], [5.8, 6.085, 22.469], [0.53, 3.226, 20.454], [4.047, 1.976, 22.038], [8.072, 6.91, 17.472], [2.296, 0.836, 22.455], [10.622, 0.263, 16.554], [5.794, 3.274, 22.422], [2.316, 9.822, 18.866], [2.306, 8.529, 22.401], [4.065, 8.478, 20.449], [0.542, 1.977, 22.037], [4.939, 8.884, 16.465], [4.056, 7.231, 22.037], [8.034, 6.617, 14.898], [9.301, 8.526, 22.415], [2.775, 8.092, 15.334], [2.302, 6.089, 22.461], [2.289, 3.276, 22.404], [5.801, 9.891, 20.933], [10.619, 3.291, 17.987], [9.297, 0.831, 22.462], [4.05, 0.505, 20.643], [5.806, 8.527, 22.412], [8.646, 0.962, 16.338], [7.934, 8.53, 14.446], [5.8, 4.64, 20.945], [5.938, 9.86, 18.893], [4.164, 9.031, 18.303], [5.754, 4.239, 18.772], [7.538, 3.322, 18.233], [5.792, 0.831, 22.46], [9.074, 9.656, 18.84], [4.123, 0.589, 17.65], [7.545, 1.977, 22.045], [4.357, 2.888, 16.537], [9.296, 9.89, 20.936], [3.099, 7.219, 17.974], [9.304, 6.084, 22.466], [4.055, 3.226, 20.456], [3.115, 4.445, 18.403], [4.053, 5.753, 20.653], [2.631, 3.794, 16.183], [7.674, 4.433, 16.594], [5.64, 7.338, 18.631], [7.758, 9.586, 16.38], [9.288, 3.274, 22.42], [7.543, 3.224, 20.46], [2.299, 9.895, 20.929], [0.546, 8.227, 17.149], [0.547, 5.752, 20.652], [4.593, 7.429, 15.024], [1.95, 2.367, 17.778], [0.439, 9.781, 18.226], [9.184, 1.916, 18.179], [9.237, 4.436, 18.837], [0.961, 4.857, 16.866], [3.872, 2.402, 18.435], [5.927, 8.705, 14.154], [0.545, 8.476, 20.452], [7.553, 7.231, 22.044], [7.384, 8.559, 18.299], [7.555, 8.475, 20.454], [2.745, 0.498, 14.181], [5.175, 0.602, 15.609], [1.666, 3.111, 14.623], [1.145, 9.536, 14.916], [9.804, 9.438, 11.939], [10.258, 4.699, 13.99], [5.741, 8.484, 11.708], [9.615, 9.549, 14.14], [1.847, 5.898, 12.711], [5.82, 6.185, 16.197]]}, "notes_on_the_results": {"known_limit": "Where our DFT code holds a lanthanide's 4f shell in the core, it uses pslibrary's PAW files with an added f projector. That projector was set by agreement with VASP, so a repeat in VASP isn't wholly independent. "}, "run_times": ["melt and quench of 2 cells with the learned potential PET-MAD, 64 runs (154 atoms): 1,974 to 5,751 s each on 4 vCPUs (AMD EPYC, Intel Xeon).", "r²SCAN relaxation in our DFT code, 128 runs (154 atoms): 101 to 719 s each on 16 vCPUs (AMD EPYC, Intel Xeon).", "HSE06 single point in our DFT code, 4 runs (154 atoms): 476 to 935 s each on 16 vCPUs (AMD EPYC, Intel Xeon)."]}